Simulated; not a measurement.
{"formula": "Tl2GaF5", "space_group": "Cmcm", "property": "refractive index and optical absorption", "method": {"name": "r²SCAN by independent particles, moved to HSE06's gap, without excitons, local fields, phonons or spin–orbit coupling", "program": "dft", "known_error": "In our tests on 54 crystals with direct gaps over 1.2 eV, it missed the refractive index measured below the gap by 3% on average, while Abbe numbers were about a quarter too high, and absorption near the edge was often only half the measured."}, "notes": ["If p, d or f levels of Tl form a band edge, spin–orbit coupling mixes them, which can shrink the spread between polarisations.", "The onsets share the error of HSE06's gap. In our tests on ten halides of Tl or Pb, HSE06 without spin–orbit coupling missed the measured gap by 0.3 eV on average, either way.", "In our tests on five halides of Tl or Pb, HSE06's gap with the coupling was 0.4 to 1.0 eV narrower than the measured one.", "The remaining notes are on the crystal's structure and ground state.", "Without spin–orbit coupling, the gap in r²SCAN of a halide of Tl or Pb is typically about 10% too narrow.", "With spin–orbit coupling a gap in r²SCAN is usually too narrow, so it needn't be nearer the real one than the gap without."], "caution": "Some of these results are doubtful; see the notes after them.", "values": {"refractive_index_at_long_wavelengths": 1.68, "electronic_permittivity": 2.83, "refractive_index_at_589_nm": 1.71, "refractive_index_at_589_nm_by_polarisation": {"along a": 1.7, "along b": 1.7, "along c": 1.73}, "birefringence_at_long_wavelengths": 0.024, "birefringence_at_589_nm": 0.027, "abbe_number": 33, "onset_of_direct_absorption_at_1_per_μm_eV": 5.28, "onset_above_band_gap_eV": 0.09, "onset_of_direct_absorption_at_10_per_μm_eV": 5.64, "direct_absorption_at_589_nm_per_μm": 0, "efficiency_of_an_ideal_solar_cell_0.5_μm_thick_by_direct_absorption_percent": 0.0}, "structure": {"cell": {"a": 8.872, "b": 8.804, "c": 7.735}, "sites": [["Tl", "8g", 0.2491, 0.2603, 0.25], ["Ga", "4a", 0, 0, 0], ["F", "4c", 0, 0.0317, 0.25], ["F", "8e", 0.211, 0, 0], ["F", "8f", 0, 0.2106, 0.5332]], "relaxed_in": "r²SCAN", "starting_structure": "a guess, made by putting other elements into another crystal's structure, and relaxing or resizing it with learned potentials"}, "ground_state": {"method": "r²SCAN", "program": "dft", "energy_above_hull_meV_per_atom": 12, "magnetic_order": "none"}, "notes_on_the_results": {"notes": ["Every transition is moved up by 0.65 eV, which makes the least direct gap 5.26 eV, as in HSE06. The band gap in HSE06 is 5.19 eV, and without phonons nothing is absorbed between the two.", "The transition across r²SCAN's least direct gap, at Γ, is allowed: its Kane energy 2|p|²/m is 4.32 eV, as a mean over polarisations (0.00 along a, 0.00 along b and 13 along c). That is summed over the 2 transitions within about 0.03 eV of the lowest.", "Some polarisation reaches 1 per μm at 5.26 eV, and at 5.49 eV all of them do, a spread of 0.23 eV. By axis, it is first reached at 5.49 eV along a, 5.46 eV along b and 5.26 eV along c.", "Up to 12 eV, the mean ε₂, smoothed by 0.1 eV, has peaks of 3.7 at 7.2 eV and 3.6 at 9.0 eV.", "Spin–orbit coupling, which is left out, narrows the least direct gap by 0.23 eV, and may move the onsets by as much."]}, "run_times": {"this_property": ["HSE06 single point with band energies (16 atoms, 3×3×3 k-mesh, bands at 5 k-points): 30 s on 16 vCPUs (Intel Xeon).", "r²SCAN single point with independent-particle optics (16 atoms, 72 k-points, 36-point k-mesh for the optics, 134 bands, k·p interpolation between the k-points): 72 s on 4 vCPUs (AMD EPYC).", "r²SCAN single point with independent-particle optics (16 atoms, 72 k-points, 1 k-point for the optics, 36 empty bands): 16 s on 4 vCPUs (AMD EPYC).", "Together these used 14 vCPU-minutes."]}}